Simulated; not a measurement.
{"molecule": "Ti(OiPr)3", "what": "How triisopropoxotitanium ionises, takes up an electron and breaks into ions, in the gas", "formula": "C9H21O3Ti", "ligands": {"OiPr": "isopropoxo"}, "about": "Each species is calculated as one molecule in vacuum, in its lowest form found. Molecules are chosen to fill series, and some have never been made.", "series": ["The ions of M(OiPr)3, in the gas", "The ions of TiX3, in the gas", "The ions of TiCl₃₋ₙ(OiPr)ₙ, in the gas", "The ions of Ti(OiPr)ₙ, in the gas", "Ions by the loss of OiPr from M(OiPr)3, in the gas", "Ions by the loss of X from TiX3, in the gas", "Ions by the loss of OiPr from Ti(OiPr)ₙ, in the gas"], "method": {"program": "PySCF 2.15.1, with density fitting. Our own code converges most of its orbitals, by direct minimisation, moves the atoms, and does some of its sums in a faster order.", "structures": "Relaxed in ωB97X-D3(BJ) and def2-TZVP (def2-SVP on C and H past 12 atoms), with core potentials beyond Kr, and with diffuse s and p functions for an anion. Differences of its forces gave the harmonic vibrations. Hirshfeld's charges and spins rest on spherical, spin-restricted Hartree–Fock atoms in their ground configurations, with fractional fillings.", "search": "A neutral's shapes, conformers and spins were searched with the learned potential OrbMol-v2, and then with DFT. Each ion was relaxed in its likely spins, first in def2-SVP, from the neutral's structure, from forms that the potential proposed and, with up to 8 atoms, from stretched and bent ones. It's the lowest form that any start reached, even if its bonds changed. Other isomers weren't searched for, and may lie lower.", "energies": "Differences of single points on those structures, with all electrons and scalar relativity (X2C), in x2c-TZVPPall with diffuse s, p and d functions (on H, x2c-TZVPall with a diffuse s). Each electronic state is the lowest found in ωB97X-D3(BJ), and the other methods start from it. Open shells are unrestricted, and so is a singlet where that was found to lower it. The main method is ωB97M-V, whose VV10 term is added after convergence, and B2GP-PLYP is a double hybrid. Each species has the spin that is lowest in ωB97M-V, unless all three other functionals put another lower. PBE0, and r²SCAN more so, tend to spread a hole or an extra electron too widely, which makes such ions too stable. An anion counts only if it holds its electron, in ωB97M-V and at its own structure, since the energy of one that doesn't depends on the basis.", "shared_terms": "Every method's value includes the same spin–orbit shift, from two-component X2C with Boettger's screening, in a split-valence basis, with 30% exact and 70% non-collinear Slater exchange, whose spin part is scaled where a transition metal's spin would otherwise change. In tests that scaling itself lowered a state by up to 0.14 eV (2% of an ionisation energy), and which states had it isn't recorded. The shift can also miss much of a degenerate level's lowering, which matters most in small radicals of heavy metals. Adiabatic values and thresholds are for 0 K, with the same unscaled zero-point energies. Vertical ones have none. An affinity is positive where the anion lies below the neutral.", "neutrals_whose_search_was_refined_in_PBE0-D3(BJ)_in_dft": ["Ti(OiPr)3", "Ti(OiPr)2", "OiPr"]}, "checks_against_measurements": ["On 24 measured vertical ionisation energies of transition metals' compounds (d⁰ and d¹⁰ halides and oxides, metallocenes and two carbonyls), ωB97M-V is off by a mean of 0.22 eV (2.3%), which passes the limit of 5% that was set beforehand, as do its trends. It had no case like this one, so this counts as unchecked.", "On 23 measured adiabatic ionisation energies of transition metals' compounds (small oxides, carbonyls, Cp compounds and three monofluorides), ωB97M-V is off by a mean of 0.22 eV (2.9%), which passes the limit of 5% that was set beforehand, as do its trends. It had no case like this one, so this counts as unchecked.", "On 36 measured adiabatic electron affinities of transition metals' compounds (mostly oxides and carbonyls, with only two halides), ωB97M-V is off by a mean of 0.20 eV (9.8%), which passes the limit of 12% that was set beforehand, as do its trends. It had no case like this one, so this counts as unchecked.", "On 14 measured vertical detachment energies (two thirds of them of metal halides' closed-shell anions), ωB97M-V is off by a mean of 0.13 eV (2.7%), but that is too few to judge. It gave no value for 1 more. Its mean signed error is -2.0%, and its largest is 0.22 eV. Its differences between related molecules are 17% off, and 5 of the 5 that are clearly not zero have the right sign. The other methods' mean errors are PBE0-D3(BJ) 11.1% on 14, r²SCAN-D4 15.0% on 14, B2GP-PLYP-D3(BJ) 5.4% on 14, CCSD(T) 1.2% on 14.", "On 16 measured thresholds of dissociative ionisation (of halomethanes, three hydrides and three carbonyls), ωB97M-V is off by a mean of 0.25 eV (2.1%), which passes the limit of 3% that was set beforehand, as do its trends. It had no case like this one, so this counts as unchecked.", "Vertical affinities and the other thresholds have no check of their own."], "check_of_the_search": "120 of these molecules, of up to 25 atoms, were drawn at random and calculated again from other starts, with twice the search. Of 63 main-group ones, 59 kept their ionisation energies and adiabatic affinity within 0.05 eV (about 0.5% of an ionisation energy), and in 1 a value changed by over 0.2 eV or only one search found the ion. Of 57 with a transition metal, 54 kept their ionisation energies and adiabatic affinity within 0.05 eV (about 0.5% of an ionisation energy), and in none a value changed by over 0.2 eV or only one search found the ion.", "check_in_a_second_code": "Psi4 1.11 repeated ωB97M-V's single points for 56 small molecules drawn at random, from its own first guess and with no search for the electronic state. Of 99 adiabatic ionisation energies and affinities, 88 agree within 0.02 eV (about 0.2% of an ionisation energy, or 1% of an affinity), and 9 differ by over 0.1 eV. In 8 of those Psi4's total energies are the higher, as they would be if it stopped in a higher state. The median difference is 0.3 meV. ", "doubts": ["Some of these results are doubtful; see the notes after them."], "ionisation": {"vertical_ionisation_energy": {"eV": {"ωB97M-V": 6.81, "PBE0-D3(BJ)": 6.62, "r²SCAN-D4": 6.34, "B2GP-PLYP-D3(BJ)": 6.36}, "agreement": "They agree on its sign, and span 0.47 eV (7% of ωB97M-V's).", "of_which_eV": {"spin–orbit": 0.0}}, "adiabatic_ionisation_energy": {"eV": {"ωB97M-V": 6.45, "PBE0-D3(BJ)": 6.29, "r²SCAN-D4": 6.06, "B2GP-PLYP-D3(BJ)": 6.08}, "agreement": "They agree on its sign, and span 0.39 eV (6% of ωB97M-V's).", "of_which_eV": {"zero-point": 0.05, "spin–orbit": 0.0}}, "the_ion's_relaxation_from_the_neutral's_structure_in_ωB97M-V_eV": -0.42, "the_orbital_that_is_emptied_in_ωB97M-V": {"percent_on": {"Ti 3d": 76, "Ti 4s": 17, "beyond the free atoms' filled and partly filled shells": 5}, "rms_radius_Å": 1.2, "without_that_electron_it_is_a": "singlet"}}, "attachment": {"adiabatic_electron_affinity": {"eV": {"ωB97M-V": 0.16, "PBE0-D3(BJ)": -0.04, "r²SCAN-D4": 0.01, "B2GP-PLYP-D3(BJ)": 0.01}, "agreement": "They leave its sign open, as one is within 0.05 eV of zero, and span 0.20 eV (125% of ωB97M-V's).", "of_which_eV": {"zero-point": 0.07, "spin–orbit": 0.0}}, "anion's_vertical_detachment_energy": {"eV": {"ωB97M-V": 0.27, "PBE0-D3(BJ)": 0.08, "r²SCAN-D4": 0.13, "B2GP-PLYP-D3(BJ)": 0.16}, "agreement": "They agree on its sign, and span 0.19 eV (70% of ωB97M-V's).", "of_which_eV": {"spin–orbit": 0.0}}, "the_extra_electron's_orbital_in_the_relaxed_anion_in_ωB97M-V": {"percent_on": {"Ti 3d": 68, "Ti 4s": 27}, "rms_radius_Å": 1.8, "without_that_electron_it_is_a": "doublet"}, "notes": ["At the neutral's structure, Ti(OiPr)3⁻ isn't bound in these calculations, so no vertical affinity is given."]}, "breaking": {"a_threshold_is": "The least energy that an electron has to bring, for two parts at rest in their lowest forms. An ion can appear later than that, since no barrier or rate of breaking is calculated, and attachment happens only at the molecule's resonances, which aren't calculated either. A negative threshold means that the step gives out energy. To break a bond into neutrals or an ion pair, an electron usually has to excite the molecule first, which can take several eV more than the energy given. Only the breaks that are listed were calculated, and another, such as one within a ligand or the loss of H2 or HX, may need less.", "breaks": [{"parts": [{"species": "Ti(OiPr)2", "name": "diisopropoxotitanium", "spins": {"Ti(OiPr)2": "triplet", "Ti(OiPr)2⁺": "doublet", "Ti(OiPr)2⁻": "doublet"}, "in_ωB97M-V_eV": {"adiabatic ionisation energy": 6.15, "adiabatic electron affinity": 0.64}}, {"species": "OiPr", "name": "isopropoxyl radical", "spins": {"OiPr": "doublet", "OiPr⁺": "singlet", "OiPr⁻": "singlet"}, "in_ωB97M-V_eV": {"adiabatic ionisation energy, to OiPr⁺ (rearranged)": 5.56, "adiabatic electron affinity": 1.72}, "notes": ["OiPr⁺ has 1 stretched or broken C–H bond (1.89 Å) and 1 new O–H contact at a bonding distance (0.98 Å).", "In the search's def2-SVP, the lowest form with the neutral's bonds is a triplet 4.2 eV higher, which may not be a minimum."]}], "thresholds": [{"bond dissociation energy at 0 K": "Ti(OiPr)3 → Ti(OiPr)2 + OiPr", "eV": {"ωB97M-V": 4.66, "PBE0-D3(BJ)": 4.56, "r²SCAN-D4": 4.66, "B2GP-PLYP-D3(BJ)": 4.76}, "agreement": "They agree on its sign, and span 0.20 eV (4% of ωB97M-V's).", "of_which_eV": {"zero-point": -0.1, "spin–orbit": 0.0}}, {"dissociative ionisation": "e⁻ + Ti(OiPr)3 → Ti(OiPr)2⁺ + OiPr + 2 e⁻", "eV": {"ωB97M-V": 10.81, "PBE0-D3(BJ)": 10.7, "r²SCAN-D4": 10.72, "B2GP-PLYP-D3(BJ)": 10.89}, "agreement": "They agree on its sign, and span 0.19 eV (2% of ωB97M-V's).", "of_which_eV": {"zero-point": -0.08, "spin–orbit": 0.0}, "dissociation_energy_of_Ti(OiPr)3⁺_into_these_in_ωB97M-V_eV": 4.36}, {"dissociative ionisation": "e⁻ + Ti(OiPr)3 → Ti(OiPr)2 + OiPr⁺ (rearranged) + 2 e⁻", "eV": {"ωB97M-V": 10.22, "PBE0-D3(BJ)": 10.21, "r²SCAN-D4": 10.35, "B2GP-PLYP-D3(BJ)": 10.36}, "agreement": "They agree on its sign, and span 0.15 eV (1% of ωB97M-V's).", "of_which_eV": {"zero-point": -0.05, "spin–orbit": 0.0}, "dissociation_energy_of_Ti(OiPr)3⁺_into_these_in_ωB97M-V_eV": 3.77}, {"dissociative attachment": "e⁻ + Ti(OiPr)3 → Ti(OiPr)2⁻ + OiPr", "eV": {"ωB97M-V": 4.02, "PBE0-D3(BJ)": 4.15, "r²SCAN-D4": 4.31, "B2GP-PLYP-D3(BJ)": 4.33}, "agreement": "They agree on its sign, and span 0.31 eV (8% of ωB97M-V's).", "of_which_eV": {"zero-point": -0.14, "spin–orbit": 0.0}, "dissociation_energy_of_Ti(OiPr)3⁻_into_these_in_ωB97M-V_eV": 4.17}, {"dissociative attachment": "e⁻ + Ti(OiPr)3 → Ti(OiPr)2 + OiPr⁻", "eV": {"ωB97M-V": 2.93, "PBE0-D3(BJ)": 2.93, "r²SCAN-D4": 2.99, "B2GP-PLYP-D3(BJ)": 2.99}, "agreement": "They agree on its sign, and span 0.06 eV (2% of ωB97M-V's).", "of_which_eV": {"zero-point": -0.15, "spin–orbit": 0.0}, "dissociation_energy_of_Ti(OiPr)3⁻_into_these_in_ωB97M-V_eV": 3.09}, {"ion pair": "e⁻ + Ti(OiPr)3 → Ti(OiPr)2⁺ + OiPr⁻ + e⁻", "eV": {"ωB97M-V": 9.08, "PBE0-D3(BJ)": 9.07, "r²SCAN-D4": 9.05, "B2GP-PLYP-D3(BJ)": 9.11}, "agreement": "They agree on its sign, and span 0.06 eV (1% of ωB97M-V's).", "of_which_eV": {"zero-point": -0.13, "spin–orbit": 0.0}}]}], "notes": ["In ωB97M-V the lowest dissociative ionisation here is e⁻ + Ti(OiPr)3 → Ti(OiPr)2 + OiPr⁺ (rearranged) + 2 e⁻, at 10.22 eV. It's the lowest in the other methods too.", "Of the thresholds given, the lowest whose ion keeps its own bonds is e⁻ + Ti(OiPr)3 → Ti(OiPr)2⁺ + OiPr + 2 e⁻, at 10.81 eV.", "In ωB97M-V the lowest dissociative attachment here is e⁻ + Ti(OiPr)3 → Ti(OiPr)2 + OiPr⁻, at 2.93 eV. It's the lowest in the other methods too."]}, "structures": [{"species": "Ti(OiPr)3", "spin": "doublet", "⟨S²⟩_in_ωB97M-V": 0.75, "in_ωB97X-D3(BJ)": {"parts": [{"part": "Ti", "count": 1, "Hirshfeld_charge_e": 0.55, "Hirshfeld_spin": 0.98}, {"part": "OiPr", "count": 2, "distances_Å": {"Ti–O": 1.809}, "Hirshfeld_charge_e": -0.18, "Hirshfeld_spin": 0.01}, {"part": "OiPr", "count": 1, "distances_Å": {"Ti–O": 1.795}, "Hirshfeld_charge_e": -0.18, "Hirshfeld_spin": 0.01}], "angles_degrees": {"O–Ti–O": [119, 120]}, "zero_point_energy_eV": 8.046, "atoms_Å": "Ti 0.000 0.000 0.000; C -1.106 -3.233 1.173; C -1.431 -1.973 1.971; C -2.933 -1.758 2.129; O -0.859 -0.845 1.349; H -1.507 -4.132 1.668; H -0.016 -3.350 1.066; H -1.544 -3.165 0.164; H -0.980 -2.063 2.978; H -3.409 -1.667 1.139; H -3.399 -2.602 2.663; H -3.132 -0.834 2.693; C 0.276 -2.738 -2.858; C 1.189 -1.567 -2.507; C 1.243 -0.516 -3.612; O 0.751 -0.973 -1.309; H -0.751 -2.377 -3.031; H 0.623 -3.251 -3.769; H 0.252 -3.466 -2.033; H 2.212 -1.954 -2.333; H 1.899 0.318 -3.318; H 1.626 -0.948 -4.550; H 0.234 -0.112 -3.799; C 0.891 3.897 0.572; C 0.108 3.143 -0.498; C 0.773 3.222 -1.869; O -0.037 1.798 -0.114; H 0.391 3.807 1.549; H 0.975 4.966 0.319; H 1.907 3.480 0.663; H -0.906 3.582 -0.569; H 1.788 2.791 -1.822; H 0.192 2.654 -2.613; H 0.854 4.266 -2.212"}}, {"species": "Ti(OiPr)3⁺", "spin": "singlet", "spins_relaxed": ["singlet", "triplet"], "starts_relaxed": {"by the learned potential": 40, "by DFT": 4}, "in_ωB97X-D3(BJ)": {"parts": [{"part": "Ti", "count": 1, "Hirshfeld_charge_e": 0.91}, {"part": "OiPr", "count": 3, "distances_Å": {"Ti–O": 1.728}, "Hirshfeld_charge_e": 0.03}], "angles_degrees": {"O–Ti–O": [115]}, "zero_point_energy_eV": 8.099, "atoms_Å": "Ti 0.000 0.000 0.000; C -2.878 -2.674 -0.190; C -2.071 -2.093 0.958; C -2.849 -1.132 1.839; O -0.924 -1.404 0.401; H -3.715 -3.267 0.207; H -2.256 -3.331 -0.816; H -3.295 -1.869 -0.817; H -1.640 -2.905 1.565; H -3.257 -0.301 1.242; H -3.690 -1.658 2.314; H -2.212 -0.718 2.636; C -0.278 -1.598 -3.188; C 0.429 -0.261 -3.057; C -0.224 0.867 -3.837; O 0.468 0.120 -1.659; H -1.329 -1.514 -2.870; H -0.263 -1.927 -4.238; H 0.217 -2.372 -2.582; H 1.488 -0.358 -3.349; H 0.305 1.817 -3.675; H -0.199 0.637 -4.913; H -1.278 0.986 -3.536; C -0.653 3.454 -0.670; C -0.999 2.852 0.681; C -2.480 2.885 1.013; O -0.560 1.472 0.711; H 0.426 3.380 -0.875; H -0.929 4.519 -0.687; H -1.204 2.944 -1.476; H -0.422 3.346 1.479; H -3.065 2.372 0.233; H -2.677 2.404 1.983; H -2.826 3.928 1.070"}}, {"species": "Ti(OiPr)3⁻", "spin": "singlet", "spins_relaxed": ["singlet", "triplet"], "electronic_energies_of_other_low_spins_over_this_one_eV": {"triplet": {"ωB97M-V": 0.27, "PBE0-D3(BJ)": 0.09, "r²SCAN-D4": 0.23, "B2GP-PLYP-D3(BJ)": 0.28}}, "starts_relaxed": {"by the learned potential": 72, "by DFT": 6}, "in_ωB97X-D3(BJ)": {"parts": [{"part": "Ti", "count": 1, "Hirshfeld_charge_e": 0.14}, {"part": "OiPr", "count": 2, "distances_Å": {"Ti–O": 1.867}, "Hirshfeld_charge_e": -0.38}, {"part": "OiPr", "count": 1, "distances_Å": {"Ti–O": 1.844}, "Hirshfeld_charge_e": -0.37}], "angles_degrees": {"O–Ti–O": [118, 121]}, "zero_point_energy_eV": 7.974, "atoms_Å": "Ti 0.000 0.000 0.000; C -0.851 -3.320 1.068; C -1.326 -2.123 1.900; C -2.854 -2.095 2.007; O -0.860 -0.931 1.371; H -1.175 -4.279 1.510; H 0.248 -3.312 0.996; H -1.254 -3.242 0.044; H -0.918 -2.247 2.929; H -3.294 -1.990 1.002; H -3.247 -3.015 2.477; H -3.172 -1.227 2.608; C 0.556 -2.868 -2.674; C 1.299 -1.539 -2.501; C 1.117 -0.637 -3.727; O 0.877 -0.892 -1.355; H -0.526 -2.676 -2.764; H 0.901 -3.413 -3.571; H 0.714 -3.506 -1.790; H 2.385 -1.769 -2.410; H 1.676 0.302 -3.591; H 1.471 -1.130 -4.650; H 0.050 -0.383 -3.841; C 1.313 3.756 0.559; C 0.376 3.085 -0.452; C 1.057 2.921 -1.815; O -0.062 1.865 0.035; H 0.804 3.860 1.530; H 1.633 4.757 0.216; H 2.205 3.126 0.711; H -0.502 3.756 -0.593; H 1.941 2.269 -1.712; H 0.365 2.437 -2.522; H 1.374 3.894 -2.233"}}], "notes_on_the_results": {"doubts": ["In the reference determinant of B2GP-PLYP-D3(BJ), Ti(OiPr)2⁻ is a mixture of spins (⟨S²⟩ is 1.04, against 0.75 for a pure doublet), which makes B2GP-PLYP-D3(BJ) less sure."]}, "run_times": ["ωB97X-D3(BJ) relaxations of a neutral species, with its vibrations, and its single points in four functionals and with spin–orbit coupling, and its ions at that structure, its Hartree–Fock orbitals and its dipole in small fields, in PySCF (34 atoms): 6,468 s on 16 vCPUs (AMD EPYC).", "search over the ions' shapes, conformers and spins, with the learned potential OrbMol-v2, 3 runs (11 to 34 atoms): 86 to 338 s each on 4 vCPUs (AMD EPYC).", "ωB97X-D3(BJ) relaxations of a cation, with its vibrations, and its single points in four functionals and with spin–orbit coupling, in PySCF (34 atoms): 3,432 s on 16 vCPUs (Intel Xeon).", "ωB97X-D3(BJ) relaxations of an anion, with its vibrations, and its single points in four functionals and with spin–orbit coupling, in PySCF (34 atoms): 7,318 s on 16 vCPUs (AMD EPYC).", "ωB97X-D3(BJ) relaxations of a neutral species, with its vibrations, and its single points in four functionals and with spin–orbit coupling, and its ions at that structure, its Hartree–Fock orbitals and its dipole in small fields, in PySCF (23 atoms): 3,161 s on 8 vCPUs (AMD EPYC).", "ωB97X-D3(BJ) relaxations of a cation, with its vibrations, and its single points in four functionals and with spin–orbit coupling, in PySCF (23 atoms): 2,398 s on 8 vCPUs (AMD EPYC).", "ωB97X-D3(BJ) relaxations of an anion, with its vibrations, and its single points in four functionals and with spin–orbit coupling, in PySCF (23 atoms): 5,419 s on 8 vCPUs (AMD EPYC).", "ωB97X-D3(BJ) relaxations of a neutral species, with its vibrations, and its single points in four functionals and with spin–orbit coupling, and its ions at that structure, its Hartree–Fock orbitals and its dipole in small fields, in PySCF (11 atoms): 657 s on 4 vCPUs (AMD EPYC).", "ωB97X-D3(BJ) relaxations of a cation, with its vibrations, and its single points in four functionals and with spin–orbit coupling, in PySCF (11 atoms): 291 s on 4 vCPUs (AMD EPYC).", "ωB97X-D3(BJ) relaxations of an anion, with its vibrations, and its single points in four functionals and with spin–orbit coupling, in PySCF (11 atoms): 451 s on 4 vCPUs (AMD EPYC)."]}